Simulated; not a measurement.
{"subject": "A step of wet etching: the Si–O bond of Si(CH₂CH₂CF₃)(CH₃)₂–OSiH₃, attacked in water by H₃PO₄, with 3 further water molecules", "context": "The cluster is a free molecule that stands for one site of a silylated oxide or low-k film, with no lattice to hold it. The etchant is met in hot phosphoric acid. Clusters and etchants are crossed systematically, so this needn't be a workable etch, and one step's rate isn't a film's etch rate.", "cluster_smiles": "C[Si:1](C)(CCC(F)(F)F)[O:2][SiH3]", "etchant_smiles": "[OH:3]P(O)(O)=O", "numbered_atoms": "1 is the centre, 2 leaves it, and 3 or an atom like it attacks. Protons on N, O, S and halogens are free to move, so the names are of the starting forms.", "total_charge": 0, "method": {"search": "A learned potential (OrbMol-v2), with a correction for the solvent that we fitted to DFT, searched at random for the complexes, intermediates and saddles, with protons passing directly or by way of the other molecules. It kept only paths on which the named etchant breaks the named bond, though a water may bind the centre too, and which leave the cluster's other bonds whole. So an attack by another of the molecules, on another bond or on a capping group may be faster. Most of that search ran on a quicker network that we taught to copy the potential, which then refined the lowest. All structures are closed shells, so no path by way of radicals, or of the solid's own electrons and holes, was searched.", "structures_and_vibrations": "B3LYP-D4 in PySCF, in a C-PCM continuum of water with SMD's radii (but at least 2 Å for metals), then converged the lowest candidates, followed each saddle downhill to both its ends by relaxations in short steps, and gave the vibrations, by differences of its forces. Its basis is def2-SVP on H to F, and def2-TZVP on heavier atoms without the main groups' f functions, with diffuse functions on N, chalcogens and halogens. Every structure, vibration and energy here is from DFT or beyond. ", "energies": "Final energies are single points by PySCF, in the def2-TZVPD basis with density fitting, in SMD's continuum of water at 25 °C, with SMD18's radii for Br and I and at least 2 Å for each metal. Elements past Kr have def2's scalar-relativistic core potentials, and there is no other relativity, no spin–orbit coupling and no counterpoise correction. The second continuum is C-PCM, with 1.2 times the van der Waals radii (1.32 Å for H, and at least 2.4 Å for metals) and no surface tensions. The values in a vacuum are on the same structures. There most ions with two or more negative charges don't bind their last electrons, which only the basis holds in. CCSD(T) is a composite estimate of its basis limit in a vacuum, with ωB97M-V's solvation energy added: Hartree–Fock in quadruple zeta, MP2's correlation extrapolated from triple and quadruple zeta (both by PySCF), and Psi4's DLPNO-CCSD(T) less its local MP2 in triple zeta, with its normal cut-offs, but for a tight one on pairs and looser ones on triples. The bases are jun-cc-pV(n+d)Z for H, B to F and Al to Cl, cc-pwCVnZ for the d block, and aug-cc-pwCVnZ less its highest diffuse shell for the heavier p block, with core potentials from Cu on. The d block's outer cores and the heavier p block's d shells are correlated, and other cores are frozen. On 14 small reactions of ours, the local approximation was 0.014 eV (0.6% of their mean size) from canonical CCSD(T) on average, and at most 0.04 eV (3%), and bound every complex a little too weakly.", "charges_and_bond_orders": "Charges, Wiberg's bond orders (both in intrinsic atomic orbitals) and frontier levels are ωB97M-V's in SMD. Atoms are numbered by their lines in that point's own structure, and angles are in degrees.", "free_energies": "A free energy adds to each method's energy the zero-point and thermal terms of a rigid rotor and harmonic oscillator, with Grimme's free-rotor entropy for soft modes, at 1 mol/L. Each state is the lowest arrangement that was found for it, with no symmetry number or entropy of conformers, so values are for one bond. Changes of conformer and of hydrogen bonds, the moves of protons away from an intermediate's centre or within the reactants' and products' complexes, and a metal's uptake of water are all taken to be fast.", "barriers_and_rates": "The barrier is the largest rise in free energy along the path, from the separate reactants, their complex, or any intermediate that is reached before that rise's top. B3LYP-D4, with estimated thermal terms, judges which minima off the path are so reached. But where such a minimum seemed deep enough to raise the barrier, and its way in lay within about 30 kJ/mol of that top, ωB97M-V at 25 °C settles it for all methods. Every method's barrier is along the path that is lowest by ωB97M-V, which needn't be its own lowest. Rates are Eyring's, with no tunnelling or recrossing. The continuum is that of pure water at 25 °C at every temperature, which is a rough stand-in for a hot or concentrated bath, and its own entropy is counted in the energy. Bringing molecules together costs a gas's entropy here, so a barrier from the separate reactants probably grows too fast with temperature, by roughly 15 kJ/mol in 100 K, and these rates give no reliable activation energy."}, "known_errors": "These calculations missed their check against measurements, in every method. On 31 measured rates of molecules in water, ωB97M-V's barriers are 13 kJ/mol (17%) off on average, which is over a hundredfold in rate. It orders 49 of 53 clearly different pairs of molecules' rates rightly, but its differences are about as far off as the measured ones are large. Against 19 etch rates of Si, Ge and their compounds, each taken as one site's barrier, it's 27 kJ/mol (30%) off, and orders only 16 of 21 clear pairs rightly, so it doesn't predict selectivities. Its 22 activation energies are 30 kJ/mol (51%) too low on average. No molecule tested an oxidation, fluoride's attack on Si, or any bond of Si or Ge but Si–O, and nothing tested HfO₂, ZrO₂, a low-k film or any III–V compound but AlN. For Si–O bonds, ωB97M-V's barriers are 13 kJ/mol (19%) too high on average for four methylsiloxanes with H₃O⁺ and OH⁻, but 30 (30%) too low against six etch rates of silica. In our own tests, three new searches in place of the one, with an earlier and less thorough way of following them up, moved 102 barriers by 4 kJ/mol (6%) on average, 13 of them by over 10, and by at most 26. Converging and vibrating the structures again in a triple-zeta basis on every atom moved 21 smaller cases' barriers by 1.2 kJ/mol (1.4%) on average, and by at most 4. The forces leave out the grid's response. Adding it, on a finer grid, moved 34 structures' free energies by 0.3 kJ/mol on average (0.4% of a typical barrier), and by at most 3.", "separate_reactants": {"about": "The zero of every level is the cluster alone at 1 mol/L, and the etchant together with its waters at 1 mol/L, each in the continuum.", "cluster": {"centre": "Si2", "centre's_charge": 1.59, "centre's_neighbours": [{"atoms": "Si2–O10", "group": "O(Si), which leaves", "length_ang": 1.668, "bond_order": 0.71, "charge": -1.0, "hydrogen_bonds_accepted": 0}, {"atoms": "Si2–C1", "group": "CH₃", "length_ang": 1.86, "bond_order": 0.84, "charge": -0.91, "angle_from_the_leaving_atom": 107}, {"atoms": "Si2–C3", "group": "CH₃", "length_ang": 1.861, "bond_order": 0.84, "charge": -0.91, "angle_from_the_leaving_atom": 109}, {"atoms": "Si2–C4", "group": "CH₂(C)", "length_ang": 1.877, "bond_order": 0.78, "charge": -0.72, "angle_from_the_leaving_atom": 108}], "highest_filled_eV": -10.181, "lowest_empty_eV": 0.94}, "etchant_with_its_waters": {"molecules": "H₃PO₄ + 3 H₂O", "highest_filled_eV": -11.023, "imaginary_modes_counted_as_real_per_cm": ["14i"]}}, "mechanism": "direct: no adduct of the new group was found to lie on the path", "lowest_path_found": [{"point": "the reactants' complex", "molecules": "Si₂C₅H₁₃OF₃ + H₃PO₄ + 3 H₂O", "free_energy_at_25_C_kJ_per_mol": {"ωB97M-V": 24.2, "PBE0-D3(BJ)": 21.3, "r²SCAN-D4": 20.9, "LC-ωPBE-D3(BJ)": 22.7, "ωB97M-V in C-PCM": 32.0}, "energy_without_thermal_terms_by_ωB97M-V_kJ_per_mol": -43.0, "centre": "Si2", "centre's_charge": 1.57, "centre's_neighbours": [{"atoms": "Si2–O10", "group": "O(Si), which leaves", "length_ang": 1.694, "bond_order": 0.67, "charge": -0.98, "hydrogen_bonds_accepted": 1}, {"atoms": "Si2–C1", "group": "CH₃", "length_ang": 1.86, "bond_order": 0.85, "charge": -0.91, "angle_from_the_leaving_atom": 108}, {"atoms": "Si2–C3", "group": "CH₃", "length_ang": 1.858, "bond_order": 0.85, "charge": -0.91, "angle_from_the_leaving_atom": 108}, {"atoms": "Si2–C4", "group": "CH₂(C)", "length_ang": 1.869, "bond_order": 0.81, "charge": -0.7, "angle_from_the_leaving_atom": 105}]}, {"point": "saddle 1", "what": "Between the two ends of its descents, Si2–O16 forms, Si2–O10 breaks, H38 moves from O18 to O10, H40 moves from O19 to O18 and H41 moves from O17 to O19.", "unstable_mode_per_cm": "516i", "that_mode_mostly_changes": ["O10–H38", "O18–H38"], "free_energy_at_25_C_kJ_per_mol": {"ωB97M-V": 104.2, "PBE0-D3(BJ)": 105.8, "r²SCAN-D4": 103.6, "LC-ωPBE-D3(BJ)": 104.4, "ωB97M-V in C-PCM": 111.0}, "energy_without_thermal_terms_by_ωB97M-V_kJ_per_mol": 40.1, "centre": "Si2", "centre's_charge": 1.49, "centre's_neighbours": [{"atoms": "Si2–O10", "group": "O(Si), which leaves", "length_ang": 1.9, "bond_order": 0.42, "charge": -0.93, "hydrogen_bonds_accepted": 1}, {"atoms": "Si2–C1", "group": "CH₃", "length_ang": 1.873, "bond_order": 0.86, "charge": -0.88, "angle_from_the_leaving_atom": 93}, {"atoms": "Si2–C3", "group": "CH₃", "length_ang": 1.873, "bond_order": 0.86, "charge": -0.87, "angle_from_the_leaving_atom": 93}, {"atoms": "Si2–C4", "group": "CH₂(C)", "length_ang": 1.893, "bond_order": 0.81, "charge": -0.67, "angle_from_the_leaving_atom": 93}, {"atoms": "Si2–O16", "group": "O(P)", "length_ang": 2.11, "bond_order": 0.29, "charge": -1.0, "hydrogen_bonds_accepted": 0, "angle_from_the_leaving_atom": 179}], "other_changing_bonds": [{"atoms": "O10–H38", "length_ang": 1.247, "bond_order": 0.38}, {"atoms": "O18–H38", "length_ang": 1.172, "bond_order": 0.46}, {"atoms": "O18–H40", "length_ang": 1.03, "bond_order": 0.65}, {"atoms": "O19–H40", "length_ang": 1.533, "bond_order": 0.19}]}, {"point": "the products' complex", "molecules": "SiC₅H₁₂PO₄F₃ + SiH₄O + 3 H₂O", "free_energy_at_25_C_kJ_per_mol": {"ωB97M-V": 19.4, "PBE0-D3(BJ)": 13.5, "r²SCAN-D4": 13.8, "LC-ωPBE-D3(BJ)": 17.7, "ωB97M-V in C-PCM": 22.1}, "energy_without_thermal_terms_by_ωB97M-V_kJ_per_mol": -48.1, "centre": "Si2", "centre's_charge": 1.58, "centre's_neighbours": [{"atoms": "Si2–O10", "group": "OH(Si), which leaves", "length_ang": 4.891, "bond_order": 0, "charge": -0.91, "hydrogen_bonds_accepted": 1}, {"atoms": "Si2–C1", "group": "CH₃", "length_ang": 1.855, "bond_order": 0.86, "charge": -0.91}, {"atoms": "Si2–C3", "group": "CH₃", "length_ang": 1.853, "bond_order": 0.86, "charge": -0.9}, {"atoms": "Si2–C4", "group": "CH₂(C)", "length_ang": 1.87, "bond_order": 0.8, "charge": -0.71}, {"atoms": "Si2–O16", "group": "O(P)", "length_ang": 1.701, "bond_order": 0.64, "charge": -0.96, "hydrogen_bonds_accepted": 0}]}], "barrier": {"at_25_C_kJ_per_mol": {"ωB97M-V": 104.2, "PBE0-D3(BJ)": 105.8, "r²SCAN-D4": 103.6, "LC-ωPBE-D3(BJ)": 104.4, "ωB97M-V in C-PCM": 111.0}, "range_over_the_methods_kJ_per_mol": 7.4, "that_range_as_percent_of_ωB97M-V's_barrier": 7, "by_ωB97M-V_it_runs": "from the separate reactants to saddle 1", "its_parts_by_ωB97M-V_kJ_per_mol": {"energy_in_a_vacuum": -25.4, "the_continuum": 65.5, "zero_point_energy": 2.2, "thermal_enthalpy": -1.8, "minus_T_times_entropy": 63.7}, "the_same_rise_by_the_structures'_B3LYP-D4_kJ_per_mol": 111.7}, "rates": [{"celsius": 25, "barrier_by_ωB97M-V_kJ_per_mol": 104.2, "log10_of_the_rate_per_second_with_1_mol_per_L_of_etchant": {"ωB97M-V": -5.5, "PBE0-D3(BJ)": -5.7, "r²SCAN-D4": -5.4, "LC-ωPBE-D3(BJ)": -5.5, "ωB97M-V in C-PCM": -6.7}, "log10_of_the_dilute_rate_constant_from_the_separate_reactants_by_ωB97M-V_L_per_mol_s": -5.5}, {"celsius": 80, "barrier_by_ωB97M-V_kJ_per_mol": 116.1, "log10_of_the_rate_per_second_with_1_mol_per_L_of_etchant": {"ωB97M-V": -4.3, "PBE0-D3(BJ)": -4.5, "r²SCAN-D4": -4.2, "LC-ωPBE-D3(BJ)": -4.3, "ωB97M-V in C-PCM": -5.3}}, {"celsius": 160, "barrier_by_ωB97M-V_kJ_per_mol": 133.3, "log10_of_the_rate_per_second_with_1_mol_per_L_of_etchant": {"ωB97M-V": -3.1, "PBE0-D3(BJ)": -3.3, "r²SCAN-D4": -3.1, "LC-ωPBE-D3(BJ)": -3.2, "ωB97M-V in C-PCM": -3.9}}], "net_reaction": {"about": "That bond's reaction with the neutral reagent, between separate molecules in the continuum with no explicit water, each at 1 mol/L but for water, which is pure. Against eight measured equilibria, ωB97M-V's net reactions are 28 kJ/mol (109%) too favourable for the four in which HF replaces a borate's OH, and 6 (47%) off on average for the rest.", "smiles": "C[Si](C)(CCC(F)(F)F)O[SiH3] + O=P(O)(O)O >> C[Si](C)(CCC(F)(F)F)OP(=O)(O)O + O[SiH3]", "free_energy_at_25_C_kJ_per_mol": {"ωB97M-V": 3.8, "PBE0-D3(BJ)": 3.7, "r²SCAN-D4": 5.3, "LC-ωPBE-D3(BJ)": 2.2, "CCSD(T)": 5.3, "ωB97M-V in C-PCM": 11.4}, "energy_without_thermal_terms_by_ωB97M-V_kJ_per_mol": -6.2}, "starts_in_the_search": 7765, "series": ["Si(CH₃)₂R–OSiH₃, in which what changes is the group R on the centre", "Si(CH₂CH₂CF₃)(CH₃)₂–OSiH₃ with each etchant"], "structures_ang": {"the separate cluster": ["C 1.300 1.861 0.999", "Si 1.043 0.350 -0.054", "C 2.277 0.244 -1.443", "C -0.697 0.297 -0.756", "C -1.802 0.377 0.301", "C -3.194 0.313 -0.276", "F -3.443 -0.852 -0.925", "F -4.148 0.423 0.682", "F -3.440 1.302 -1.170", "O 1.231 -0.974 0.943", "Si 1.096 -2.605 1.020", "H 1.155 2.775 0.399", "H 2.322 1.883 1.412", "H 0.588 1.888 1.839", "H 3.309 0.241 -1.055", "H 2.130 -0.675 -2.035", "H 2.170 1.107 -2.121", "H -0.795 -0.633 -1.342", "H -0.792 1.131 -1.472", "H -1.748 1.317 0.871", "H -1.731 -0.449 1.026", "H 2.011 -3.254 0.046", "H -0.296 -3.029 0.720", "H 1.455 -3.039 2.391"], "the reactants' complex": ["C -2.659 -2.464 0.583", "Si -1.527 -0.990 0.667", "C -1.967 0.159 2.058", "C -1.442 -0.063 -0.953", "C -1.002 -0.913 -2.149", "C -0.759 -0.104 -3.398", "F -0.418 -0.886 -4.453", "F 0.244 0.796 -3.256", "F -1.847 0.605 -3.788", "O 0.048 -1.557 0.930", "Si 0.695 -2.864 1.724", "O 3.004 0.796 1.791", "P 2.413 1.187 0.395", "O 3.426 1.861 -0.455", "O 1.932 -0.131 -0.332", "O 1.140 2.036 0.739", "O 1.378 -0.029 3.634", "O 2.460 3.289 -2.590", "O 0.121 3.369 -1.215", "H -2.661 -3.023 1.534", "H -3.692 -2.132 0.388", "H -2.364 -3.154 -0.223", "H -2.994 0.542 1.935", "H -1.912 -0.362 3.028", "H -1.282 1.021 2.085", "H -0.744 0.775 -0.803", "H -2.433 0.383 -1.141", "H -0.061 -1.447 -1.946", "H -1.758 -1.669 -2.407", "H 0.417 -4.101 0.955", "H 2.154 -2.647 1.816", "H 0.098 -2.989 3.074", "H 0.894 3.375 -1.840", "H 2.350 0.478 2.504", "H 1.223 -0.652 0.138", "H 1.596 0.367 4.493", "H 0.466 0.253 3.454", "H 2.886 2.746 -1.883", "H 2.463 2.726 -3.378", "H 0.693 2.529 -0.041", "H -0.581 2.884 -1.676"], "saddle 1": ["C 2.034 -1.763 0.966", "Si 0.464 -0.981 0.310", "C -0.647 -1.993 -0.807", "C 0.192 0.880 0.524", "C 1.476 1.661 0.820", "C 1.277 3.154 0.824", "F 0.370 3.571 1.744", "F 0.843 3.630 -0.370", "F 2.426 3.823 1.101", "O -0.534 -1.405 1.870", "Si -0.076 -1.406 3.468", "O 2.687 0.775 -3.201", "P 1.272 0.149 -2.768", "O 0.974 -1.007 -3.846", "O 0.173 1.147 -2.924", "O 1.551 -0.464 -1.424", "O -2.460 0.797 -2.451", "O -2.905 -1.138 1.476", "O -3.247 1.003 0.112", "H 2.420 -1.208 1.837", "H 2.831 -1.792 0.212", "H 1.828 -2.794 1.296", "H -0.031 -2.602 -1.484", "H -1.309 -2.664 -0.242", "H -1.273 -1.337 -1.432", "H -0.260 1.253 -0.406", "H -0.537 1.054 1.328", "H 1.892 1.399 1.805", "H 2.253 1.459 0.069", "H -1.314 -1.335 4.280", "H 0.783 -0.234 3.760", "H 0.664 -2.647 3.798", "H 2.666 1.248 -4.050", "H 1.571 -1.771 -3.783", "H -2.898 1.456 -3.010", "H -2.706 1.696 0.522", "H -1.489 0.916 -2.620", "H -1.758 -1.287 1.663", "H -3.235 -1.891 0.958", "H -3.043 -0.294 0.903", "H -2.923 0.941 -0.829"], "the products' complex": ["C 1.339 2.952 -0.901", "Si 1.328 1.263 -0.134", "C 2.842 0.265 -0.518", "C 0.984 1.357 1.702", "C 0.808 -0.012 2.363", "C 0.504 0.059 3.837", "F -0.650 0.730 4.104", "F 1.471 0.683 4.550", "F 0.356 -1.170 4.386", "O -1.855 -2.378 0.596", "Si -0.549 -3.390 0.734", "O -2.174 1.340 -0.044", "P -1.453 0.575 -1.197", "O -2.051 -0.761 -1.516", "O -1.512 1.605 -2.368", "O 0.048 0.370 -0.811", "O -0.267 0.745 -4.439", "O -0.719 -1.839 -3.701", "O -2.775 -0.164 1.947", "H 2.173 3.545 -0.492", "H 0.401 3.491 -0.693", "H 1.468 2.887 -1.993", "H 2.759 -0.754 -0.107", "H 2.995 0.189 -1.606", "H 3.733 0.742 -0.077", "H 1.821 1.906 2.167", "H 0.081 1.972 1.847", "H 1.711 -0.633 2.264", "H -0.025 -0.567 1.908", "H 0.684 -2.732 0.237", "H -0.412 -3.708 2.173", "H -0.765 -4.642 -0.034", "H -2.416 0.770 0.778", "H -1.952 -1.856 -0.248", "H -1.000 1.316 -3.213", "H 0.684 0.931 -4.395", "H -0.354 -0.232 -4.280", "H -1.327 -2.321 -4.281", "H -1.259 -1.576 -2.919", "H -2.414 -1.030 1.640", "H -2.261 0.070 2.735"]}, "run_times": ["search by a learned potential (OrbMol-v2) plus a model of solvation (41 atoms): 1,207 s on 32 vCPUs (AMD EPYC).", "convergence of saddles, with the descents to their ends, by B3LYP-D4 in C-PCM water, in PySCF (41 atoms): 2,435 s on 16 vCPUs (AMD EPYC).", "relaxation of the lowest candidates by B3LYP-D4 in C-PCM water, in PySCF, 2 runs (41 atoms): 1,120 to 1,765 s each on 16 vCPUs (AMD EPYC).", "vibrations by B3LYP-D4 in C-PCM water, in PySCF, 6 runs (41 atoms): 1,139 to 1,552 s each on 32 vCPUs (AMD EPYC).", "search by a learned potential (OrbMol-v2) plus a model of solvation, 3 runs (17 to 26 atoms): 189 to 572 s each on 16 vCPUs (AMD EPYC, Intel Xeon).", "relaxation of the lowest candidates by B3LYP-D4 in C-PCM water, in PySCF, 2 runs (24 to 26 atoms): 624 to 782 s each on 8 vCPUs (AMD EPYC).", "vibrations by B3LYP-D4 in C-PCM water, in PySCF, 3 runs (17 to 26 atoms): 212 to 1,027 s each on 16 vCPUs (AMD EPYC).", "relaxation of the lowest candidates by B3LYP-D4 in C-PCM water, in PySCF, 3 runs (6 to 17 atoms): 17 to 276 s each on 4 vCPUs (AMD EPYC).", "search by a learned potential (OrbMol-v2) plus a model of solvation, 2 runs (6 to 8 atoms): 18 to 161 s each on 4 vCPUs (AMD EPYC).", "vibrations by B3LYP-D4 in C-PCM water, in PySCF, 2 runs (6 to 8 atoms): 21 to 79 s each on 4 vCPUs (AMD EPYC).", "def2-TZVPD single points in PySCF, in four functionals in SMD water, and in ωB97M-V also in C-PCM and a vacuum, 3 runs (41 atoms): 1,124 to 1,240 s each on 16 vCPUs (AMD EPYC, Intel Xeon).", "def2-TZVPD single points in PySCF, in four functionals in SMD water, and in ωB97M-V also in C-PCM and a vacuum, 4 runs (6 to 24 atoms): 39 to 743 s each on 4 vCPUs (AMD EPYC).", "def2-TZVPD single points in PySCF, in four functionals in SMD water, and in ωB97M-V also in C-PCM and a vacuum (26 atoms): 720 s on 8 vCPUs (AMD EPYC)."]}